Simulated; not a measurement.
{"formula": "CsTb2Ag3Te5", "space_group": "Cmcm", "property": "refractive index and optical absorption", "method": {"name": "r²SCAN+rVV10 by independent particles, moved to HSE06's gap, without excitons, local fields, phonons or spin–orbit coupling", "program": "our DFT code", "known_error": "We have no test with 4f electrons held in the core, and in our tests on 54 other crystals with direct gaps over 1.2 eV, it missed the refractive index measured below the gap by 3% on average."}, "notes": ["If p, d or f levels of Te form a band edge, spin–orbit coupling mixes them, which can brighten a weak or forbidden transition, though not one that parity forbids. The 4f electrons of Tb are held in the core, so every transition from or to them is missing, and the real crystal can absorb light below these onsets.", "The onsets share the error of HSE06's gap. In our tests on 80 compounds of Cu or Ag, HSE06 missed the measured gap by 0.35 eV on average, and was usually too narrow.", "The remaining notes are on the crystal's structure and ground state.", "Tb is calculated as trivalent, with its 4f electrons held in the core, so their moment and levels are left out. Its PAW file is pslibrary's, regenerated with an added f projector that was set by agreement with VASP.", "r²SCAN+rVV10 puts Cu's and Ag's filled d levels too high, so such a compound's gap is typically 0.6 to 1.1 eV too narrow, and can close.", "With spin–orbit coupling a gap in r²SCAN+rVV10 is usually too narrow, so it needn't be nearer the real one than the gap without.", "The ground state's values with spin–orbit coupling are our DFT code's without it, plus the changes that VASP finds in r²SCAN, since our DFT code can't add it with our PAW files that hold 4f electrons in the core."], "caution": "Some of these results are doubtful; see the notes after them.", "structure": {"cell": {"a": 4.534, "b": 16.192, "c": 18.521}, "sites": [["Cs", "4c", 0, 0.0571, 0.25], ["Ag", "4c", 0, 0.3406, 0.25], ["Ag", "8f", 0, 0.4171, 0.5324], ["Tb", "8f", 0, 0.1921, 0.5941], ["Te", "4c", 0, 0.7436, 0.25], ["Te", "8f", 0, 0.1759, 0.0719], ["Te", "8f", 0, 0.4366, 0.1196]], "relaxed_in": "r²SCAN+rVV10", "starting_structure": "a measured one from the Crystallography Open Database"}, "values": {"refractive_index_at_long_wavelengths": 2.89, "electronic_permittivity": 8.37, "refractive_index_at_589_nm": 3.56, "refractive_index_at_589_nm_by_polarisation": {"along a": 3.56, "along b": 3.45, "along c": 3.67}, "birefringence_at_long_wavelengths": 0.162, "birefringence_at_589_nm": 0.219, "abbe_number": null, "onset_of_direct_absorption_at_1_per_μm_eV": 2.08, "onset_above_band_gap_eV": 0.47, "onset_of_direct_absorption_at_10_per_μm_eV": 2.51, "direct_absorption_at_589_nm_per_μm": 1.5, "efficiency_of_an_ideal_solar_cell_0.5_μm_thick_by_direct_absorption_percent": 16.5}, "ground_state": {"method": "r²SCAN+rVV10", "program": "our DFT code", "energy_above_hull_meV_per_atom": 0, "magnetic_order_without_4f_moments": "none"}, "notes_on_the_results": {"notes": ["Every transition is moved up by 0.38 eV, which makes the least direct gap 1.74 eV, as in HSE06. The band gap in HSE06 is 1.61 eV, and without phonons nothing is absorbed between the two.", "The transition across r²SCAN+rVV10's least direct gap, at Γ, is forbidden or nearly so: its Kane energy 2|p|²/m is under 0.01 eV. The first transition at that point whose mean Kane energy is 1 eV or more lies 0.42 eV higher.", "Direct absorption that is under 1 per μm, but can still matter in a thick piece, begins at the least direct gap of 1.74 eV.", "The polarisations' onsets lie close together: their spread, from where one reaches 1 per μm to where all do, is 0.07 eV.", "Up to 9 eV, the mean ε₂, smoothed by 0.1 eV, has a peak of 12 at 3.4 eV.", "Light of 589 nm lies above the direct gap, so the index there is the real part of a complex one, which we haven't tested and which can change fast with the wavelength. The mean index rises by 0.5907 from 656 to 486 nm, for an Abbe number of 4.3, which doesn't count, since the crystal absorbs at or near those wavelengths.", "Sunlight (AM1.5G) offers 25.1 mA/cm² above the band gap of 1.61 eV, of which a film 500 nm thick on a mirror, with no reflection at its front, absorbs 13.9 by direct transitions. With only the radiative loss of a perfect absorber with that gap, a film's efficiency would be 16.5%.", "Spin–orbit coupling, which is left out, narrows the least direct gap by an estimated 0.19 eV, and may move the onsets by as much. The absorption at 589 nm could then be much stronger.", "The remaining notes are on the crystal's structure and ground state.", "The ground state's band edges weren't searched for again with spin–orbit coupling, so its gap with that may be too wide."]}, "run_times": {"this_property": ["Our DFT code, HSE06 single point with band energies (22 atoms, 20 k-points, bands at 4 k-points): 6.2 min on 32 vCPUs (AMD EPYC).", "Our DFT code, r²SCAN+rVV10 single point with independent-particle optics (22 atoms, 24 k-points, 306 bands, k·p interpolation between the k-points): 4.7 min on 4 vCPUs (AMD EPYC).", "Our DFT code, r²SCAN+rVV10 single point with independent-particle optics (22 atoms, 24 k-points, 1 k-point for the optics, 55 empty bands): 87 s on 4 vCPUs (AMD EPYC).", "Together these used 3.7 vCPU-hours."]}}